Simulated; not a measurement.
{"material": "amorphous Zr₆₇Ge₅Te₂₈ oxide", "nominal_atomic_percent": {"Ge": 1.67, "O": 66.67, "Te": 9.33, "Zr": 22.33}, "how_its_cells_were_made": "The learned potential PET-MAD-S 1.6 cooled 6 melts of about 100 atoms (starting temperature 3700 to 4000 K) at 80 to 88 K/ps, with its pressure corrected to DFT's, to 45% of their starting temperature, and then to 300 K in a few ps. VASP, in r²SCAN+rVV10 without spin, then relaxed each glass's atoms and volume at 0 K. Springs kept the hot anions from pairing. So fast a quench leaves more disorder than a real glass has, and the composition may really crystallise or unmix.", "cell": "Number 1 of 6. One cell's values scatter about the glass's.", "atoms_in_the_cell": {"Ge": 2, "O": 66, "Te": 9, "Zr": 22}, "structure": {"method": "A learned potential's quench, last relaxed in r²SCAN+rVV10 by our DFT code.", "cubic_cell_side_angstrom": 11.211, "positions_angstrom": {"Ge": [[10.3, 8.53, 4.18], [7.85, 0.46, 6.5]], "O": [[2.83, 3.06, 7.65], [9.97, 7.09, 10.62], [2.34, 10.33, 1.87], [0.41, 2.44, 8.74], [4.11, 3.59, 2.66], [11.21, 1.33, 2.94], [0.86, 3.01, 1.23], [5.24, 10.96, 2.76], [2.8, 6.61, 1.72], [8.67, 1.32, 2.09], [9.65, 7.03, 3.42], [3.16, 8.7, 0.04], [6.95, 8.5, 3.26], [4.5, 1.51, 8.65], [9.31, 3.52, 8.42], [0.19, 0.35, 0.46], [5.66, 6.54, 4.66], [2.65, 1.38, 3.45], [6.87, 9.59, 8.37], [3.74, 6.83, 9.52], [7.86, 9.99, 5.91], [1.23, 8.5, 8.84], [8.89, 0.02, 10.64], [0.81, 8.3, 4.03], [3.49, 1.06, 0.72], [6.94, 4.36, 3.08], [7.44, 1.75, 9.39], [0.12, 4.45, 5.79], [1.55, 5.22, 8.75], [10.42, 6.04, 8.13], [5.31, 4.07, 8.55], [3.74, 8.98, 7.12], [3.87, 1.27, 5.69], [2.77, 3.18, 10.27], [10.08, 8.55, 5.93], [0.71, 5.63, 0.18], [4.4, 4.4, 5.96], [6.28, 0.81, 7.1], [9.51, 9.08, 8.32], [5.73, 6.17, 1.84], [7.45, 5.9, 9.7], [8.41, 5.38, 4.88], [10.75, 11.16, 5.43], [2.57, 10.31, 4.81], [3.02, 6.59, 6.24], [0.8, 5.34, 2.89], [5.83, 2.48, 4.79], [8.19, 1.33, 5.04], [6.85, 3.52, 11.08], [1.6, 11.08, 7.18], [6.05, 2.09, 1.85], [9.7, 4.76, 2.02], [9.39, 2.59, 11.11], [5.99, 8.07, 10.95], [6.13, 0.06, 11.14], [9.25, 0.56, 7.55], [11.06, 11.07, 9.19], [4.47, 8.68, 2.1], [0.34, 8.17, 1.43], [4.34, 5.01, 11.17], [4.23, 10.36, 9.72], [8.19, 6.94, 1.18], [7.08, 3.44, 6.86], [3.31, 8.04, 4.23], [9.56, 3.14, 3.97], [9.65, 9.81, 3.22]], "Te": [[7.79, 7.53, 10.59], [1.91, 4.76, 1.44], [3.92, 5.74, 4.77], [2.05, 0.82, 5.43], [5.31, 9.27, 3.73], [8.06, 8.59, 7.23], [10.47, 10.23, 10.79], [2.49, 1.78, 9.04], [2.37, 8.52, 5.86]], "Zr": [[1.72, 1.04, 1.7], [5.93, 0.1, 9.08], [7.44, 1.57, 0.43], [7.3, 3.9, 9.03], [4.42, 7.01, 0.47], [2.08, 8.44, 2.37], [10.91, 10.29, 7.18], [9.66, 0.5, 3.79], [10.31, 5.0, 4.19], [7.26, 6.42, 3.23], [4.27, 10.46, 0.69], [0.01, 4.25, 7.73], [10.33, 6.6, 1.33], [5.02, 2.67, 6.83], [3.56, 4.76, 9.23], [0.38, 6.76, 9.46], [5.63, 4.12, 1.44], [3.22, 8.72, 9.1], [7.62, 3.44, 4.85], [9.74, 1.71, 9.29], [4.67, 1.78, 3.35], [10.11, 2.8, 1.77]]}}, "density": {"method": "The volume that VASP's r²SCAN+rVV10 gave after the learned potential's quench.", "known_error": "It was 4% from the measured density (root mean square) in 45 oxide glasses and dense films.", "g_per_cm3": 5.13}, "thermal_conductivity": {"method": "Calculated by the harmonic theory of Allen and Feldman, in r²SCAN+rVV10 without spin, by our plane-wave PAW DFT code. That relaxed the cell's atoms again at its volume, to 0.003 eV/Å, and found its force constants by perturbation theory, at 500 eV and Γ. They were interpolated to 4×4×4 wavevectors, with the long-ranged forces of the Born charges. A mode's diffusivity sums its couplings to the others by the heat flux, and we gave that sum's delta function a Gaussian's standard deviation of 1.1 meV, which is four spacings of the lower half of the modes. The modes have Bose–Einstein statistics, and the structure is frozen at every temperature. Anharmonicity, the long free paths of sound waves, any electrons' heat and a film's interfaces are left out.", "known_error": "It usually reads low, and it failed its check on films. For about 55 bulk oxide glasses at room temperature, it gave a median 0.8 of the measured value, and 0.65 to 1.1 for eight in ten. About a quarter of those were measured as diffusivities, which we multiplied by our own heat capacities. For 19 oxide and nitride films the median was 0.8 too, but that range was 0.5 to 1.6, and it predicted the changes between one laboratory's films no better than assuming none. In–Zn and In–Ga–Zn oxides read 0.45 to 0.75, and no oxide of Hf or Zr could be checked. Other temperatures are nearly unchecked, and the cold values can be much lower still, as Si₃N₄'s was at 100 K.", "at_300_k_w_per_m_k": 0.747, "along_x_y_and_z_at_300_k_w_per_m_k": [0.768, 0.713, 0.76], "by_temperature_w_per_m_k": {"100 K": 0.38, "150 K": 0.522, "200 K": 0.623, "250 K": 0.695, "300 K": 0.747, "400 K": 0.812, "500 K": 0.848, "600 K": 0.87}}, "dielectric_response": {"method": "Perturbation theory in r²SCAN+rVV10 by our DFT code, on a shifted 2×2×2 mesh, with the ions' part from the harmonic modes at Γ. One soft mode can dominate that part in a cell.", "known_error": "These weren't themselves checked against measurements. In 356 oxide cells both constants were a median 2% above those of a method in VASP, whose static constant erred by about 25% against measured oxides. That one was 1.6 to 1.8 times too high for five of nine films with much La or Zr, and only 0.4 to 0.6 of the four highest measured constants, those of Nb₂O₅, SrTa₂O₆, LaLuO₃ and a bismuth borate.", "electronic_dielectric_constant": 4.3, "static_dielectric_constant": 16.4, "mean_born_charges_e": {"Ge": 3.64, "O": -2.38, "Te": 4.15, "Zr": 5.11}}, "run_times": ["r²SCAN+rVV10 relaxation, perturbation theory with a field and Allen–Feldman sums in our DFT code (99 atoms): 762 s on 16 vCPUs (Intel Xeon)."]}